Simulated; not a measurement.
{"formula": "WNi6Ir", "space_group": "Fmmm", "property": "optical response and colour of a metal", "method": {"name": "r²SCAN", "program": "dft", "known_error": "In our tests on 21 metals, its reflectance near 633 nm missed the measured one by 4 percentage points in the median, but by 19 to 28 in copper, TiN and AuAl₂, and in an earlier test by 38 in VN."}, "notes": ["The spectrum is that of independent particles, without local fields or spin–orbit coupling. The free electrons' damping isn't calculated, but taken as 0.1 eV. The transitions between bands are smeared by 0.1 eV, and their lifetimes, which would smooth peaks and dips, are left out.", "A reflectance is a flat surface's at normal incidence, and the colour is that of its mirror reflection in daylight. They and ε are means over polarisations. The film is free-standing and has that mean ε, and the sunlight is AM1.5G. The sphere is far smaller than the wavelength, and a value for a range is a mean over photon energy.", "The lowest plasmon is taken as the first energy at which ε₁ rises through zero with an ε₂ under 2, or under 5 if that zero is sharp."], "values": {"unscreened_plasma_energy_of_free_electrons_eV": 3.14, "least_unscreened_plasma_energy_over_polarisations_eV": 2.82, "polarisation_of_plasmon_and_onset": "along c", "lowest_plasmon_eV": null, "interband_onset_eV": null, "reflectance_percent": {"450 nm": 64, "550 nm": 66, "633 nm": 66, "650 nm": 66}, "permittivity_at_633_nm": {"ε1": -9.0, "ε2": 33}, "interband_ε2": {"0.5 eV": 139, "0.75 eV": 111, "1 eV": 82, "1.25 eV": 56, "1.5 eV": 44, "2 eV": 32, "3 eV": 18, "5 eV": 7.4}, "plasmonic_quality_−ε1/ε2_at_633_nm": 0.28, "colour_CIELAB": {"L*": 85, "a*": -1, "b*": 2, "C*": 2}, "sunlight_absorbed_by_an_opaque_piece_percent": 30, "daylight_through_a_10_nm_film_percent": 13, "width_of_hyperbolic_range_eV": 0.0, "absorption_of_a_small_sphere_in_water_um2_per_um3": {"400 to 700 nm": 10, "700 to 1350 nm": 2.7}, "mean_interband_ε2_from_800_to_2500_nm": 83}, "structure": {"cell": {"a": 5.155, "b": 7.143, "c": 10.071}, "sites": [["W", "4a", 0, 0, 0], ["Ni", "8i", 0, 0, 0.2487], ["Ni", "16j", 0.25, 0.25, 0.128], ["Ir", "4b", 0, 0, 0.5]], "relaxed_in": "r²SCAN", "starting_structure": "a calculated one from the Alexandria database"}, "ground_state": {"method": "r²SCAN", "program": "dft", "energy_above_hull_meV_per_atom": 106, "magnetic_order": "none"}, "notes_on_the_results": {"notes": ["The free electrons' plasma energy is 3.14 eV (3.2 along a, 2.8 along b and 3.4 along c). The plasmon is given for light polarised along c, where the crystal conducts best. That polarisation's ε₁ first rises through zero at 0.15 eV, but with an ε₂ of 579 that is too damped to count as a plasmon. That polarisation has no plasmon up to 24 eV.", "For light polarised along c, the ε₂ of the transitions between bands is already over 1 at 0.3 eV, the lowest energy that is looked at, so no onset is given.", "The absorption of a small sphere of it in water has no strong, clear peak between 0.5 and 5 eV, but rises to 67 μm² per μm³ by 5 eV. The sphere's plasmon needs ε₁ near −3.5 and a small ε₂.", "From 0.3 eV, the lowest energy that is looked at, to 0.82 eV, ε₁ is negative for one polarisation and positive for another. But to count as hyperbolic it has to be larger in size than ε₂ in both, and no such range is 0.05 eV wide. Within that stretch it comes nearest at 0.56 eV, where ε is 30 + 119i along a, 20 + 116i along b and −55 + 158i along c."]}, "run_times": {"this_property": ["r²SCAN single point with independent-particle optics (8 atoms, 720 k-points, 360-point k-mesh for the optics, 143 bands, k·p interpolation between the k-points): 4.2 min on 4 vCPUs (Intel Xeon)."]}}